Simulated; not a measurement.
{"material": "NiAl(110) on LaScO₃(100) (orthorhombic perovskite structure)", "family": "metal films on oxides and halides", "design": {"metal": "NiAl(110)", "substrate": "LaScO3(100)"}, "interface": "NiAl(110) on LaScO₃(100) (orthorhombic perovskite structure)", "metal_structure": "caesium chloride", "model": "A clean film on a clean face, at 0 K. It is strained to a common cell with at least six of its atoms to a layer, and never to a smaller one or a multiple of that, even where the two lattices match, so it usually meets the face at many different sites. The work of adhesion is the work to part them, or twice the metal's surface energy if that is less. The contact angle follows from it by the Young–Dupré equation.", "method": "r²SCAN+rVV10 with PAW at 450 eV, in the DFT code. The learned potential PET-MAD searched for the face's reconstruction and the film's placing, and DFT relaxed the lowest that it found, with the ceramic's lower half held and the film's outer layers rigid. There is no dipole correction. Each material's crystal and surface energy, and an insulator's band edges, were calculated once beforehand, and aren't among this design's timed runs.", "check_against_measurements": {"summary": "The work of adhesion was compared with published wetting, mostly read at second hand (Harding 1970, Ogino 1973, Li 1992, Gladkikh 2015, and others). Nearly all is of liquid drops, whose works were divided by 0.78, the median ratio of the liquids' measured tensions to the calculated surface energies. On 46 pairs, changes were 0.73 J/m² off, against 0.84 for predicting none, but changes of substrate alone were no better than predicting none, and Fe, Co and Ni on silica came out about 1 J/m² too low. So the least change is supported only for a change of metal. A single contact angle, fitted to all pairs, does better, at 0.60. Pairs that reacted in the laboratory were left out, though some are allowed here, such as Ti on MgO. The angle was not scored, and the height and the barrier are unchecked. Three pairs that were found later, on Y₂O₃ and BaTiO₃, were missed by 0.4 to 0.6 J/m², and leave those figures nearly as they are. Only 16 of the listed crystals were compared, so the rest are unchecked, as are films of Sb, Bi and compounds.", "properties": {"work of adhesion": {"bar": "missed, with an error in a change of 0.73 J/m² where at most 0.45 was allowed, and 73% of signs right where 80% were needed", "least_change_taken_as_resolved": "0.8 J/m²"}}, "failed": {"a work of adhesion's change between two substrates": "an error in a change of 0.68 J/m², against a bar of 0.45 and 0.60 for predicting no change"}}, "warnings": ["The film is perfectly ordered, and none of its elements is let gather at a face. Its contact angle is only formal."], "work_of_adhesion_J_per_m2": 1.54, "work_to_part_J_per_m2": 1.54, "work_to_part_before_sides_relax_J_per_m2": 1.86, "work_to_part_by_PET_MAD_J_per_m2": 1.13, "contact_angle_degrees": 103, "metal_surface_energy_J_per_m2": 2.0, "ceramic_surface_energy_mean_of_both_faces_J_per_m2": 1.45, "first_layer_above_highest_ceramic_atom_angstrom": 2.1, "first_layer_to_nearest_ceramic_atom": {"Al–O": {"least_angstrom": 1.82, "mean_angstrom": 2.64}, "Al–La": {"least_angstrom": 3.45, "mean_angstrom": 3.7}, "Al–Sc": {"least_angstrom": 3.35, "mean_angstrom": 3.37}, "Ni–O": {"least_angstrom": 3.26, "mean_angstrom": 3.36}, "Ni–La": {"least_angstrom": 3.04, "mean_angstrom": 3.68}, "Ni–Sc": {"least_angstrom": 3.87, "mean_angstrom": 4.27}}, "in_the_top_angstrom_of_a_cell_of_the_bare_face": "4 O, 1 La and 2 Sc", "area_angstrom2": 45.7, "film_principal_strains": [-0.0012, -0.0087], "angle_as_laid_between_film_shortest_in_plane_bond_and_face_shortest_repeat_degrees": 54.9, "k_mesh": [5, 3, 1], "electron_barrier_with_HSE06_edges_eV": 2.28, "ceramic_HSE06_gap_on_its_mesh_eV": 5.86, "barrier_range_over_the_middle_atoms_eV": 0.23, "barrier_definition": "The bulk's HSE06 conduction edge, lined up on the electrostatic potential at the slab's middle atoms, less the slab's r²SCAN+rVV10 Fermi level. The range is the span of those atoms' line-ups. That span is between single sites of a thin, relaxed slab, and isn't the mean's error. In 173 test designs the innermost atoms alone moved the mean by at most about 0.25 eV.", "bulk_HSE06_and_r2SCAN_edges_seconds_on_16_CPUs": 309, "crystals": ["LaScO₃ is indexed in Pnma, with a = 5.776 Å, b = 8.071 Å, c = 5.665 Å, as DFT relaxed it. It started from the Crystallography Open Database's entry 1532823, which PET-MAD relaxed first.", "NiAl is indexed in Pm-3m, with a = 2.857 Å, as DFT relaxed it. It started from the Crystallography Open Database's entry 9008802, which PET-MAD relaxed first."], "structure_relaxed_by_PET_MAD": {"cell_angstrom": [[0.0, 5.665, 0.0], [-8.071, 0.0, 0.0], [0.0, 0.0, 29.763]], "elements": ["O", "O", "La", "O", "Sc", "Sc", "O", "La", "O", "O", "O", "O", "La", "O", "Sc", "Sc", "O", "La", "O", "O", "O", "O", "La", "O", "Sc", "Sc", "O", "La", "O", "O", "O", "O", "La", "O", "Sc", "Sc", "O", "La", "O", "O", "Al", "Al", "Al", "Al", "Ni", "Ni", "Ni", "Ni", "Al", "Al", "Al", "Al", "Ni", "Ni", "Ni", "Ni", "Al", "Al", "Al", "Al", "Ni", "Ni", "Ni", "Ni", "Al", "Al", "Al", "Al", "Ni", "Ni", "Ni", "Ni"], "positions_angstrom": [[-4.155, 0.891, 5.501], [-7.952, 0.891, 5.5], [-2.018, 0.109, 6.211], [-6.054, 3.338, 6.114], [-7.97, 2.668, 6.434], [-4.138, 2.668, 6.433], [-2.018, 2.457, 6.499], [-6.055, 5.635, 6.536], [-3.653, 4.466, 7.526], [-0.382, 4.466, 7.526], [-4.447, 1.719, 8.154], [-7.659, 1.718, 8.153], [-2.019, 2.933, 8.971], [-6.054, 5.099, 9.076], [-8.049, 5.636, 9.234], [-4.059, 5.636, 9.233], [-2.018, 0.529, 9.326], [-6.054, 2.774, 9.602], [-3.618, 3.99, 10.446], [-0.418, 3.99, 10.446], [-4.416, 1.142, 11.008], [-7.69, 1.142, 11.009], [-2.019, 5.628, 11.839], [-6.055, 3.352, 12.007], [-0.021, 2.828, 12.181], [-4.018, 2.827, 12.18], [-2.019, 2.298, 12.394], [-6.054, 0.052, 12.39], [-3.657, 4.572, 13.279], [-0.377, 4.573, 13.278], [-4.404, 1.742, 13.972], [-7.699, 1.736, 13.966], [-2.022, 2.818, 14.867], [-6.054, 5.222, 14.781], [-0.066, 5.621, 14.96], [-3.971, 5.622, 14.958], [-2.018, 0.509, 15.044], [-6.058, 2.93, 15.313], [-3.859, 3.866, 16.035], [-0.181, 3.862, 16.033], [-3.997, 3.953, 17.849], [-8.13, 3.954, 17.847], [-4.074, 6.815, 18.182], [-8.055, 6.814, 18.181], [-6.065, 5.374, 18.262], [-2.03, 5.444, 18.321], [-6.065, 2.566, 18.303], [-2.03, 2.499, 18.364], [-6.066, 3.981, 20.216], [-2.031, 3.979, 20.208], [-6.066, 6.793, 20.233], [-2.031, 6.794, 20.27], [-4.051, 5.368, 20.209], [-8.081, 5.367, 20.21], [-4.055, 2.572, 20.216], [-8.077, 2.573, 20.214], [-4.048, 3.97, 22.242], [-8.084, 3.97, 22.242], [-4.048, 6.802, 22.242], [-8.084, 6.802, 22.242], [-6.066, 5.386, 22.242], [-2.03, 5.386, 22.242], [-6.066, 2.554, 22.242], [-2.03, 2.554, 22.242], [-6.066, 3.97, 24.263], [-2.03, 3.97, 24.263], [-6.066, 6.802, 24.263], [-2.03, 6.802, 24.263], [-4.048, 5.386, 24.263], [-8.084, 5.386, 24.263], [-4.048, 2.554, 24.263], [-8.084, 2.554, 24.263]]}, "structure_relaxed_by_DFT": {"cell_angstrom": [[0.0, 5.665, 0.0], [-8.071, 0.0, 0.0], [0.0, 0.0, 29.763]], "elements": ["O", "O", "La", "O", "Sc", "Sc", "O", "La", "O", "O", "O", "O", "La", "O", "Sc", "Sc", "O", "La", "O", "O", "O", "O", "La", "O", "Sc", "Sc", "O", "La", "O", "O", "O", "O", "La", "O", "Sc", "Sc", "O", "La", "O", "O", "Al", "Al", "Al", "Al", "Ni", "Ni", "Ni", "Ni", "Al", "Al", "Al", "Al", "Ni", "Ni", "Ni", "Ni", "Al", "Al", "Al", "Al", "Ni", "Ni", "Ni", "Ni", "Al", "Al", "Al", "Al", "Ni", "Ni", "Ni", "Ni"], "positions_angstrom": [[-4.155, 0.891, 5.501], [-7.952, 0.891, 5.5], [-2.018, 0.109, 6.211], [-6.054, 3.338, 6.114], [-7.97, 2.668, 6.434], [-4.138, 2.668, 6.433], [-2.018, 2.457, 6.499], [-6.055, 5.635, 6.536], [-3.653, 4.466, 7.526], [-0.382, 4.466, 7.526], [-4.447, 1.719, 8.154], [-7.659, 1.718, 8.153], [-2.019, 2.933, 8.971], [-6.054, 5.099, 9.076], [-8.049, 5.636, 9.234], [-4.059, 5.636, 9.233], [-2.018, 0.529, 9.326], [-6.054, 2.774, 9.602], [-3.618, 3.99, 10.446], [-0.418, 3.99, 10.446], [-4.418, 1.143, 10.999], [-7.692, 1.143, 10.998], [-2.019, 5.626, 11.87], [-6.055, 3.341, 12.017], [-0.02, 2.824, 12.172], [-4.019, 2.824, 12.172], [-2.02, 2.316, 12.351], [-6.056, 0.044, 12.382], [-3.684, 4.559, 13.27], [-0.356, 4.559, 13.27], [-4.402, 1.745, 13.96], [-7.712, 1.746, 13.96], [-2.021, 2.815, 14.843], [-6.056, 5.251, 14.758], [-0.066, 5.628, 14.95], [-3.976, 5.628, 14.95], [-2.021, 0.498, 14.908], [-6.057, 2.944, 15.259], [-3.856, 3.88, 16.032], [-0.188, 3.881, 16.031], [-4.003, 3.938, 17.843], [-8.117, 3.938, 17.842], [-4.065, 6.8, 18.137], [-8.056, 6.801, 18.137], [-6.06, 5.38, 18.226], [-2.025, 5.457, 18.284], [-6.06, 2.542, 18.275], [-2.025, 2.463, 18.328], [-6.062, 3.97, 20.146], [-2.026, 3.963, 20.136], [-6.062, 6.776, 20.187], [-2.026, 6.781, 20.231], [-4.044, 5.351, 20.152], [-8.079, 5.351, 20.152], [-4.05, 2.56, 20.167], [-8.072, 2.56, 20.167], [-4.045, 3.957, 22.179], [-8.08, 3.957, 22.179], [-4.045, 6.789, 22.179], [-8.08, 6.789, 22.179], [-6.062, 5.373, 22.179], [-2.027, 5.373, 22.179], [-6.062, 2.541, 22.179], [-2.027, 2.541, 22.179], [-6.062, 3.957, 24.199], [-2.027, 3.957, 24.199], [-6.062, 6.789, 24.199], [-2.027, 6.789, 24.199], [-4.045, 5.373, 24.199], [-8.08, 5.373, 24.199], [-4.045, 2.541, 24.199], [-8.08, 2.541, 24.199]]}, "run_times": ["search of a film's placings with PET-MAD (72 atoms): 65 s on 16 vCPUs (AMD EPYC).", "r²SCAN+rVV10 relaxation of a slab, 5 runs (32 to 72 atoms): 23 to 171 s each on 16 vCPUs (AMD EPYC, Intel Xeon).", "r²SCAN+rVV10 levels of a slab (72 atoms): 52 s on 16 vCPUs (AMD EPYC)."]}